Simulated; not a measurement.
{"formula": "Li2SnF6", "space_group": "P4_2/mnm", "property": "surface energy and band edges", "of": {"face": "(1 1 0)", "termination": "F (out of 3 F), with 2 F (out of 3 F) at 0.67 Å and Li4Sn2F6 at 1.98 Å beneath it as cut"}, "method": {"name": "r²SCAN on a slab, with HSE06 for the band edges that are marked so", "program": "dft", "known_error": "In our tests on ten faces, ionisation energies were on average 0.4 eV off in HSE06 and 0.8 in r²SCAN, and up to 1.1 and 1.7 too low (MgO), and seven faces' affinities 0.3 and 0.4 eV off on average, and up to 0.9 and 1.2; the surface energy is untested."}, "notes": ["The band edges are the crystal's own, and leave out the face's states in the gap.", "The cut isn't flat, but goes round some atoms.", "The cut breaks 13.2 Li–F (1.99 to 2.01 Å) bonds per nm², for the two new faces together.", "The slab is bare and stoichiometric. A learned potential (PET-OMat) chose its cut and starting positions, from which r²SCAN relaxed it, with its middle held. A reconstruction may have been missed.", "The values leave out spin–orbit coupling.", "The remaining notes are on the crystal's structure and ground state.", "The gap of a halide in r²SCAN is typically 25 to 35% too narrow, by our tests."], "caution": "Some of these results are doubtful; see the notes after them.", "values": {"surface_energy_J_per_m2": 0.36, "ionisation_energy_eV": 10.78, "electron_affinity_eV": 4.56, "ionisation_energy_hse06_eV": 11.96, "electron_affinity_hse06_eV": 4.25, "gap_at_face_eV": 5.56, "filled_surface_states_above_valence_top_eV": 0.65, "tensile_surface_stress_averaged_over_directions_N_per_m": 0.3, "outer_atoms_move_out_from_slab_middle_A": {"F": 0.01}}, "structure": {"cell": {"a": 4.695, "c": 9.132}, "sites": [["Li", "4e", 0, 0, 0.3387], ["Sn", "2a", 0, 0, 0], ["F", "4f", 0.2982, 0.2982, 0], ["F", "8j", 0.3021, 0.3021, 0.3387]], "relaxed_in": "r²SCAN", "starting_structure": "a calculated one from the Materials Cloud three-dimensional crystals database, as copied in the data set Massive Atomic Diversity", "slab": {"atoms": 108, "thickness_A": 19.9, "surface_cell": {"a": 6.64, "b": 9.13, "gamma": 90.0}}}, "ground_state": {"method": "r²SCAN", "program": "dft", "energy_above_hull_meV_per_atom": 10, "magnetic_order": "none"}, "notes_on_the_results": {"notes": ["The gap is wider than any in our tests, so the band edges may be off by more than in those.", "The remaining notes are on the crystal's structure and ground state.", "The crystal lies 10 meV per atom above another structure of this formula, one from the Materials Project in space group P-31m."]}, "run_times": {"this_property": ["The learned potential PET-OMat, first guess at the structure, which DFT may not use (18 atoms): 10 s on 4 vCPUs (AMD EPYC).", "The learned potential PET-OMat, screening and relaxations of candidate slabs, 3 runs (at most 128 atoms): from 1.9 min (1 face) to 9.4 min (13 faces) on 16 vCPUs, summing to 13 min.", "r²SCAN relaxation in a fixed cell, 6 runs (cell with vacuum): from 10 s (36 atoms, 16 k-points, 4 steps) to 37 s (108 atoms, 6 k-points, 5 steps) on 16 vCPUs (AMD EPYC), summing to 2.1 min.", "r²SCAN single point, 7 runs: from 7 s (18 atoms, 75 k-points) to 33 s (54 atoms, 6 k-points, cell with vacuum) on 4 vCPUs, summing to 2.1 min.", "r²SCAN single point, 5 runs (cell with vacuum): from 11 s (54 atoms, 10 k-points) to 37 s (108 atoms, 12 k-points) on 16 vCPUs (AMD EPYC), summing to 1.7 min.", "r²SCAN single point with band energies, 3 runs (cell with vacuum): from 12 s (54 atoms, 25 k-points, bands at 17 k-points) to 56 s (108 atoms, 12 k-points, bands at 14 k-points) on 16 vCPUs (AMD EPYC), summing to 2.0 min.", "r²SCAN single point with band energies, 2 runs (18 atoms, bands at 1 k-point): 6 s (32 k-points) and 8 s (75 k-points) on 4 vCPUs (Intel Xeon).", "HSE06 single point (18 atoms, 32 k-points): 10 s on 16 vCPUs (AMD EPYC).", "HSE06 single point, 3 runs (cell with vacuum): from 29 s (36 atoms, 9 k-points) to 71 s (54 atoms, 6 k-points) on 16 vCPUs (AMD EPYC), summing to 2.6 min.", "Together these used 6.0 vCPU-hours.", "These runs were for 3 cuts of its faces together."]}}